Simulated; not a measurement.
{"formula": "CsLaGe2Br8", "space_group": "P-1", "property": "refractive index and optical absorption", "method": {"name": "r²SCAN+rVV10 by independent particles, moved to HSE06's gap, without excitons, local fields, phonons or spin–orbit coupling", "program": "dft", "known_error": "In our tests on 54 crystals with direct gaps over 1.2 eV, it missed the refractive index measured below the gap by 3% on average, while Abbe numbers were about a quarter too high, and absorption near the edge was often only half the measured."}, "notes": ["r²SCAN+rVV10 misplaces the f levels of La, so the transitions from or to them are unreliable.", "The onsets share the error of HSE06's gap. In our tests on 31 oxides and halides of Zn, Cd, Ga, In, Ge, Sn or Sb, HSE06's gap was nearly always narrower than the measured one, by 0.55 eV on average.", "Coordinates of k are in the reciprocal axes of the conventional cell.", "The remaining notes are on the crystal's structure and ground state.", "The gap of a halide in r²SCAN+rVV10 is typically 25 to 35% too narrow, by our tests."], "caution": "The crystal's structure or ground state is in some doubt; see the notes after the results.", "values": {"refractive_index_at_long_wavelengths": 1.96, "electronic_permittivity": 3.85, "refractive_index_at_589_nm": 2.04, "refractive_index_at_589_nm_by_polarisation": {"at 43° from a": 1.94, "at 9° from c": 2.04, "at 42° from b": 2.14}, "birefringence_at_long_wavelengths": 0.155, "birefringence_at_589_nm": 0.196, "abbe_number": 16, "onset_of_direct_absorption_at_1_per_μm_eV": 3.9, "onset_above_band_gap_eV": 0.2, "onset_of_direct_absorption_at_10_per_μm_eV": 4.01, "direct_absorption_at_589_nm_per_μm": 0, "efficiency_of_an_ideal_solar_cell_0.5_μm_thick_by_direct_absorption_percent": 0.1}, "structure": {"cell": {"a": 6.52, "b": 6.993, "c": 9.971, "alpha": 100.61, "beta": 84.87, "gamma": 92.57}, "sites": [["Cs", "1a", 0, 0, 0], ["La", "1b", 0, 0, 0.5], ["Ge", "2i", 0.4718, 0.4973, 0.261], ["Br", "2i", 0.2735, 0.1337, 0.2883], ["Br", "2i", 0.2578, 0.6461, 0.4804], ["Br", "2i", 0.2355, 0.5648, 0.0997], ["Br", "2i", 0.2664, 0.1693, 0.7153]], "relaxed_in": "r²SCAN+rVV10", "starting_structure": "a calculated one from the Alexandria database"}, "ground_state": {"method": "r²SCAN+rVV10", "program": "dft", "energy_above_hull_meV_per_atom": 104, "magnetic_order": "none"}, "notes_on_the_results": {"notes": ["Every transition is moved up by 0.60 eV, which makes the least direct gap 3.89 eV, as in HSE06. The band gap in HSE06 is 3.70 eV, and without phonons nothing is absorbed between the two.", "The transition across r²SCAN+rVV10's least direct gap, at a point near k = (0.19, −0.18, 0.04), is weak: its Kane energy 2|p|²/m is 0.33 eV, as a mean over polarisations. The first transition at that point whose mean Kane energy is 1 eV or more lies 1.88 eV higher.", "Some polarisation reaches 1 per μm at 3.89 eV, and at 4.00 eV all of them do, a spread of 0.11 eV. The first polarisation lies nearly perpendicular to the ac plane and the last at 40° from a, 87° apart.", "Up to 11 eV, the mean ε₂, smoothed by 0.1 eV, has peaks of 3.4 at 4.2 eV, 4.7 at 5.9 eV and 3.3 at 8.8 eV.", "The remaining notes are on the crystal's structure and ground state.", "The crystal's relaxation moved far from the starting structure."]}, "run_times": {"this_property": ["HSE06 single point with band energies (12 atoms, 18 k-points, bands at 10 k-points): 36 s on 16 vCPUs (Intel Xeon).", "r²SCAN+rVV10 single point with independent-particle optics (12 atoms, 48 k-points, 140 bands, k·p interpolation between the k-points): 45 s on 16 vCPUs (Intel Xeon).", "r²SCAN+rVV10 single point with independent-particle optics (12 atoms, 48 k-points, 1 k-point for the optics, 42 empty bands): 21 s on 16 vCPUs (Intel Xeon).", "Together these used 27 vCPU-minutes."]}}